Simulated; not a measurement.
{"formula": "KAgCdSe2", "space_group": "Cmme", "property": "orbital make-up of the electronic states", "method": {"name": "r²SCAN+rVV10, with Löwdin's projections of the states", "program": "our DFT code", "known_error": "In our tests on 61 crystals, our DFT code and VASP agreed within 0.05 eV on a centre and 1 point on a share nine times in ten, but another choice of orbitals often changes a share by 10 to 60% of itself, and typically moves a centre by 0.1 eV, or by 0.3 for an early metal's d and 0.7 for a metal's p."}, "notes": ["Our DFT code projects the states on free atoms' orbitals, made orthogonal by Löwdin's method, and our own script averages over energy, so counts and shares are approximate.", "A shell's centre is the mean energy of the middle 80% of its filled states, over all its element's atoms, and its marks are the means around their 10% and 90% points. Its count includes its share of the bonds, so a formally empty shell has one too.", "In our tests against measurement (in arXiv:1505.05245 and arXiv:2007.11150), r²SCAN put the d states of Zn and Cd 1.6 to 3.2 eV too high.", "Energies are from the valence-band top, and states are counted down to −12 eV, or −17 for K 3p, Cd 4d and Se 4p. A shell may have gaps between its marks, so its centre is a mean and needn't be a level. Weight in a distant band can pull a mark far out, and the centre too.", "The shares of the highest filled and the lowest empty state are means over any states that are degenerate with them. Those within 0.3 eV can differ, since a flatter band nearby can outweigh that state.", "These states are calculated without spin–orbit coupling, which would split Se 4p.", "The remaining notes are on the crystal's structure and ground state.", "r²SCAN+rVV10 puts Cu's and Ag's filled d levels too high, so such a compound's gap is typically 0.6 to 1.1 eV too narrow, and can close."], "caution": "Some of these results are doubtful; see the notes after them.", "values": {"filled_shells": {"K 3p": {"electrons_per_atom": 6.0, "centre_eV": -13.92, "lower_mark_eV": -14.0, "upper_mark_eV": -13.9}, "Ag 4d": {"electrons_per_atom": 9.8, "centre_eV": -3.64, "lower_mark_eV": -4.6, "upper_mark_eV": -2.2}, "Cd 4d": {"electrons_per_atom": 10.0, "centre_eV": -8.26, "lower_mark_eV": -8.5, "upper_mark_eV": -8.1}, "Se 4p": {"electrons_per_atom": 5.1, "centre_eV": -2.01, "lower_mark_eV": -4.5, "upper_mark_eV": -0.6}}, "shares_within_0.3_eV_of_the_valence_band_top_percent": {"Se 4p": 61, "Ag 4d": 23, "Cd 4d": 1, "the rest": 15}, "shares_within_0.3_eV_of_the_conduction_band_bottom_percent": {"Se 4p": 22, "Ag 4d": 6, "the rest": 72}, "shares_of_the_highest_filled_state_percent": {"Se 4p": 64, "Ag 4d": 22, "Cd 4d": 2, "the rest": 12}, "shares_of_the_lowest_empty_state_percent": {"Se 4p": 17, "Ag 4d": 8, "the rest": 76}}, "structure": {"cell": {"a": 6.271, "b": 14.329, "c": 6.095}, "sites": [["K", "4g", 0, 0.25, 0.2385], ["Ag", "4c", 0, 0, 0], ["Cd", "4b", 0.25, 0, 0.5], ["Se", "8m", 0, 0.1235, 0.7173]], "relaxed_in": "r²SCAN+rVV10", "starting_structure": "a calculated one, made by putting other elements into a structure from the Materials Project or the Crystallography Open Database and relaxing it with the learned potential PET-OMat"}, "ground_state": {"method": "r²SCAN+rVV10", "program": "our DFT code", "energy_above_hull_meV_per_atom": 41, "magnetic_order": "none"}, "notes_on_the_results": {"notes": ["The highest energy at which K 3p holds most of the states is −13.81 eV, and the next band begins 0.85 eV above that.", "The rest of the states lies in shells that aren't named, such as most elements' outer s, or in no orbital, as between the atoms. At the conduction-band bottom it is so large that the named shells are a poor description. Most metals' empty p shells aren't projected on, so their neighbours' counts and shares take in part of that weight."]}, "run_times": {"this_property": ["Our DFT code, r²SCAN+rVV10 single point with density of states (10 atoms, 100 k-points, 900-point k-mesh for the density of states): 29 s on 16 vCPUs (Intel Xeon)."]}}